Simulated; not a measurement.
{"formula": "Ce2H2BrCl3", "space_group": "P3m1", "property": "orbital make-up of the electronic states", "method": {"name": "r²SCAN+rVV10, with Löwdin's projections of the states", "program": "our DFT code", "known_error": "In our tests on 61 crystals, our DFT code and VASP agreed within 0.05 eV on a centre and 1 point on a share nine times in ten, but another choice of orbitals often changes a share by 10 to 60% of itself, and typically moves a centre by 0.1 eV, or by 0.3 for an early metal's d and 0.7 for a metal's p."}, "notes": ["Our DFT code projects the states on free atoms' orbitals, made orthogonal by Löwdin's method, and our own script averages over energy, so counts and shares are approximate.", "A shell's centre is the mean energy of the middle 80% of its filled states, over all its element's atoms, and its marks are the means around their 10% and 90% points. Its count includes its share of the bonds, so a formally empty shell has one too.", "Energies are from the valence-band top, and states are counted down to −12 eV, or −17 for Ce 5d, Br 4p and Cl 3p. A shell may have gaps between its marks, so its centre is a mean and needn't be a level. Weight in a distant band can pull a mark far out, and the centre too.", "The shares of the highest filled and the lowest empty state are means over any states that are degenerate with them. Those within 0.3 eV can differ, since a flatter band nearby can outweigh that state.", "The rest of the states lies in shells that aren't named, such as most elements' outer s, or in no orbital, as between the atoms. Most metals' empty p shells aren't projected on, so their neighbours' counts and shares take in part of that weight.", "The d shell of Ce is wide enough to take in part of the neighbours' states, so its weight in the filled states can be too high.", "These states are calculated without spin–orbit coupling, which would split Br 4p and Ce 4f.", "The remaining notes are on the crystal's structure and ground state.", "r²SCAN leaves the 4f electron of trivalent Ce at the Fermi level, which can make an insulator a metal. A partly filled 4f shell has several states in r²SCAN, and a calculation can end in one that is up to 0.1 eV per atom above the lowest.", "Beside the open 4f shell of trivalent Ce, Eu or Yb, the gap in r²SCAN+rVV10 usually opens at the 4f levels, and was 4 to 8 times too narrow in our tests on five oxides.", "r²SCAN+rVV10 can choose the wrong magnetic order, or give one to a crystal that really has none."], "caution": "The crystal's structure or ground state is in some doubt; see the notes after the results.", "values": {"filled_shells": {"Ce 5d": {"electrons_per_atom": 1.7, "centre_eV": null, "lower_mark_eV": null, "upper_mark_eV": -2.8}, "Ce 4f": {"electrons_per_atom": 1.2, "centre_eV": -0.4, "lower_mark_eV": -3.3, "upper_mark_eV": 0.0}, "H 1s": {"electrons_per_atom": 1.1, "centre_eV": -3.44, "lower_mark_eV": -5.5, "upper_mark_eV": -2.7}, "Br 4p": {"electrons_per_atom": 5.3, "centre_eV": -3.66, "lower_mark_eV": -4.9, "upper_mark_eV": -2.9}, "Cl 3p": {"electrons_per_atom": 5.3, "centre_eV": -4.42, "lower_mark_eV": -5.3, "upper_mark_eV": -3.5}}, "shares_within_0.3_eV_of_the_valence_band_top_percent": {"Ce 4f": 97, "Ce 5d": 1, "Cl 3p": 1}, "shares_within_0.3_eV_of_the_conduction_band_bottom_percent": {"Ce 4f": 97, "Ce 5d": 2, "Cl 3p": 1}, "shares_of_the_highest_filled_state_percent": {"Ce 4f": 99, "Ce 5d": 1}, "shares_of_the_lowest_empty_state_percent": {"Ce 4f": 96, "Ce 5d": 3, "the rest": 1}, "other_spins_edge_below_the_valence_band_top_eV": 2.46, "other_spins_edge_above_the_conduction_band_bottom_eV": 0.83, "top_and_bottom_have_opposite_spins": false}, "structure": {"cell": {"a": 3.984, "c": 13.126}, "sites": [["Ce", "1a", 0, 0, 0], ["Ce", "1a", 0, 0, 0.4873], ["H", "1b", "1/3", "2/3", 0.4872], ["H", "1c", "2/3", "1/3", 0.9984], ["Br", "1b", "1/3", "2/3", 0.85], ["Cl", "1b", "1/3", "2/3", 0.1336], ["Cl", "1c", "2/3", "1/3", 0.3527], ["Cl", "1c", "2/3", "1/3", 0.6217]], "relaxed_in": "r²SCAN+rVV10", "starting_structure": "a calculated one from the Open Quantum Materials Database"}, "ground_state": {"method": "r²SCAN+rVV10", "program": "our DFT code", "energy_above_hull_meV_per_atom": 0, "magnetic_order": "ferromagnetic", "kind_of_order_is_decided_in_this_method": false}, "notes_on_the_results": {"notes": ["Part of Ce 5d lies far down, among the s bands, which pull its lower mark down to −11.0 eV, and can pull its centre too, which comes out at −4.36 eV, so neither is given as a value.", "The remaining notes are on the crystal's structure and ground state.", "The magnetic order is undecided, since the runs disagree on how the lowest states rank.", "The magnetic order is in doubt, since the runs that ranked the orders may have filled the orbitals differently.", "In its magnetic order, a distortion strains the crystal by up to 0.4% and shifts atoms by up to 0.01 Å, which is averaged out in the structure that is given."]}, "run_times": {"this_property": ["Our DFT code, r²SCAN+rVV10 single point with density of states (32 atoms, 60 k-points, 280-point k-mesh for the density of states, spin-polarised): 11 min on 16 vCPUs (AMD EPYC)."]}}